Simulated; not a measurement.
{"material": "amorphous SiO₂/largely crystalline HfO₂ with an oxide layer of 75% Ce and 25% Nb", "family": "dipole layers between amorphous silica and largely crystalline hafnia", "design": {"dopant": "Nb", "codopant": "Ce", "share": 75}, "added_cations_1e14_per_cm2": {"Ce": 5.44, "Nb": 1.81}, "method": "Learned potentials made this structure. NEP89 quenched the two films, and PET-MAD relaxed them, and then, with every mass set to 25 u, melted the middle of the stack at 5000 K, held it at 3200 K for 4.5 ps, cooled it to 1400 K in 9 ps and then to 100 K, and relaxed it. r²SCAN at 500 eV (PAW, Γ point, dipole correction) then relaxed it for up to 12 steps, towards 0.12 eV/Å. Atoms tagged 0 stayed where the potentials put them, and those tagged 2 moved as one body. The undoped stacks' and crystalline oxides' values were calculated beforehand in the DFT code, with the same PAW files. A threshold shift is the vacuum step of a blank, which is the same stack with a layer of HfO₂, less this stack's.", "check_against_measurements": "This method missed its check: for six elements, differences between mean shifts were 0.32 V off, where 0.25 was allowed and predicting no change gives 0.44. That supports a large change's direction, and not its size. The other quantities are unchecked. No measured shift was compared for Ce. No measured shift was compared for Nb.", "limits": "There is no silicon channel, gate metal or fixed charge, and the layer was put at the interface by hand. The potentials have no explicit long-range electrostatics. PET-MAD's energies favour large dipoles more than r²SCAN's do, so it probably exaggerates differences between layers. The slab's free faces can set its gap. The melt's height is fixed by an assumed volume for each oxide, which the added thickness mostly repeats.", "note": "This is one small glass. Its step scatters from glass to glass by 0.6 to 1.2 V, depending on the layer, so only the mean of many is a prediction. A state's shares are as the DFT code divides it among the atoms, and another division would give other shares.", "zero_of_the_shifts": "The blank only adds HfO₂ to HfO₂, which should shift nothing, yet its vacuum step lies 0.26 ± 0.05 V from that of the stack with no layer, for an unknown cause. So the zero of these shifts is unsure by about that much, and those from the blank were mostly more negative than the measured ones.", "threshold_shift_of_all_cells_V": {"mean": -0.548, "standard_error": 0.058, "cells": 121, "mean_from_the_stack_with_no_layer": -0.285}, "r2SCAN": {"vacuum_step_hafnia_less_silica_eV": -0.146, "slab_gap_eV": 0.815, "highest_filled_state_shares": {"O": 0.96, "Si": 0.0, "Hf": 0.04, "Ce": 0.0, "Nb": 0.0}, "lowest_empty_state_shares": {"O": 0.04, "Si": 0.0, "Hf": 0.0, "Ce": 0.96, "Nb": 0.0}, "threshold_shift_V": -0.999, "largest_force_left_eV_per_angstrom": 0.117, "dopants": {"Ce": {"effective_coordination_number": 4.84, "oxygen_bond_angstrom": 2.213, "share_of_its_oxygens_on_Si": 0.44, "share_of_its_oxygens_on_Hf": 0.56}, "Nb": {"effective_coordination_number": 4.49, "oxygen_bond_angstrom": 1.91, "share_of_its_oxygens_on_Si": 0.1, "share_of_its_oxygens_on_Hf": 0.8}}, "Si_O_Si_bridges": 40, "oxygens_on_one_Si": 16, "O_O_bonds": 0}, "structure_from_the_learned_potentials": {"cell_angstrom": [10.5, 10.5, 30.0], "elements": "O O O O O O O O O Si O O Si Si O Si Si Si O O O O O O O Si O O O O O Si O O O O O O O O O O Si Si Si O Si O O O Si O O O Si Si O O Si Si Si O Si O Si Si O O Si O Si Si O Hf O O Hf Hf Hf O O Hf Hf O O O O Hf O O O O Hf Hf Hf Hf Hf O O O O Hf Hf O O O Hf O Hf O O O Hf Hf O O Hf O O Hf O Hf O O O Hf Hf O O O O O O Hf O O O O O O O O O O Ce O O O Ce O O O O Nb O O Ce O O Ce O Ce Nb O Ce O O O O", "tags": "0110111011010100010100100010011100100001110011011111110100010000010011112111221212211112112211111122211222221222112122222212122111112212221211111111111111111111111111111", "positions_angstrom": [[2.528, 2.356, 8.028], [2.807, 1.406, 13.061], [0.975, 5.492, 11.141], [9.384, 2.866, 5.755], [1.08, 2.602, 10.429], [2.816, 3.761, 11.978], [7.488, 4.15, 12.063], [5.701, 1.542, 8.414], [4.28, 1.947, 10.724], [2.528, 8.606, 9.759], [9.777, 0.232, 6.025], [2.678, 8.044, 11.265], [1.121, 2.605, 8.802], [8.177, 8.42, 14.502], [4.651, 5.591, 5.486], [5.046, 5.304, 8.64], [5.757, 1.38, 6.801], [10.277, 9.481, 9.94], [10.267, 6.33, 7.841], [3.191, 8.078, 19.792], [6.161, 8.542, 8.143], [0.676, 4.146, 8.646], [2.392, 9.425, 13.573], [8.3, 8.687, 6.474], [2.06, 7.514, 8.626], [2.782, 2.344, 6.41], [5.056, 2.707, 13.077], [6.246, 7.569, 5.7], [6.214, 5.723, 7.608], [10.302, 7.944, 10.54], [1.383, 9.791, 9.695], [2.466, 7.977, 12.88], [2.756, 3.814, 5.722], [6.211, 10.37, 6.326], [6.976, 2.035, 10.451], [10.495, 1.789, 7.961], [9.468, 9.701, 8.48], [2.093, 6.323, 6.316], [4.251, 1.66, 6.188], [4.052, 9.079, 9.444], [0.103, 3.494, 12.527], [6.426, 8.173, 10.762], [6.706, 8.83, 6.646], [8.045, 3.649, 6.342], [0.632, 0.155, 16.624], [8.458, 1.556, 12.914], [3.29, 5.213, 6.304], [9.118, 6.495, 12.318], [9.681, 0.009, 11.099], [4.884, 6.58, 9.608], [3.748, 2.428, 12.206], [5.47, 4.004, 9.518], [8.66, 1.136, 19.293], [3.668, 7.223, 13.63], [1.117, 7.121, 7.355], [9.416, 0.205, 12.758], [1.428, 1.684, 5.761], [7.371, 4.934, 5.514], [9.78, 4.975, 8.607], [1.283, 3.925, 11.516], [6.162, 5.963, 6.003], [6.855, 2.518, 6.365], [9.676, 9.382, 6.909], [8.59, 4.231, 7.782], [10.389, 1.69, 6.329], [5.408, 8.159, 9.515], [3.717, 4.89, 7.834], [0.492, 8.458, 6.664], [2.821, 0.292, 14.261], [0.977, 7.327, 12.969], [5.55, 2.38, 9.787], [0.087, 6.785, 11.711], [3.604, 9.092, 24.514], [0.51, 7.554, 17.333], [7.719, 7.642, 20.329], [1.694, 3.498, 15.516], [1.854, 2.692, 24.084], [1.855, 7.941, 24.082], [8.857, 5.437, 16.2], [7.106, 6.652, 24.451], [7.011, 5.24, 20.812], [3.604, 5.277, 22.984], [5.355, 7.94, 24.083], [1.125, 3.456, 18.357], [5.421, 8.105, 16.432], [0.207, 5.643, 20.805], [0.022, 9.216, 16.36], [0.108, 0.027, 22.983], [2.329, 8.297, 17.039], [5.761, 5.412, 13.404], [0.102, 3.842, 24.508], [5.353, 9.407, 22.695], [8.885, 5.851, 20.032], [2.038, 6.484, 20.348], [5.058, 10.498, 19.84], [5.478, 4.517, 17.286], [5.787, 6.872, 20.398], [6.977, 10.432, 20.821], [0.105, 6.653, 24.45], [3.606, 1.402, 24.457], [1.855, 4.156, 22.692], [5.192, 6.75, 14.781], [3.937, 7.5, 17.807], [8.857, 9.411, 22.691], [1.857, 1.43, 22.502], [8.858, 6.682, 22.496], [8.854, 2.69, 24.077], [0.106, 9.094, 24.508], [9.872, 2.431, 18.324], [7.102, 3.84, 24.504], [5.351, 1.428, 22.496], [7.106, 1.401, 24.447], [8.74, 9.724, 20.134], [1.862, 9.785, 19.663], [5.354, 6.679, 22.499], [3.712, 5.629, 20.894], [5.353, 2.691, 24.078], [8.854, 4.159, 22.689], [8.86, 1.431, 22.495], [0.104, 5.276, 22.982], [1.857, 6.678, 22.499], [7.105, 0.024, 22.982], [9.064, 3.755, 19.722], [3.605, 3.843, 24.51], [4.262, 0.342, 15.0], [7.104, 5.276, 22.982], [3.605, 0.025, 22.988], [0.126, 10.213, 20.778], [6.758, 5.447, 15.955], [5.315, 1.904, 19.576], [3.573, 10.448, 18.364], [3.391, 10.472, 20.888], [1.858, 9.405, 22.69], [8.856, 7.943, 24.079], [0.559, 5.752, 16.369], [3.604, 6.651, 24.454], [0.105, 1.401, 24.454], [5.352, 4.157, 22.688], [6.84, 7.711, 13.861], [7.105, 9.092, 24.508], [8.991, 7.284, 15.313], [6.791, 3.738, 18.488], [1.898, 0.63, 15.641], [9.214, 3.616, 16.944], [8.747, 2.897, 11.03], [3.672, 3.541, 17.563], [0.961, 0.458, 18.216], [9.163, 6.315, 18.109], [7.106, 6.372, 11.85], [8.872, 9.285, 13.313], [8.782, 4.194, 14.525], [5.598, 8.574, 19.0], [6.123, 0.348, 17.68], [1.992, 4.445, 17.1], [9.076, 4.981, 10.058], [5.641, 2.875, 15.973], [6.689, 3.485, 14.074], [0.644, 8.081, 19.321], [4.038, 5.904, 16.306], [4.208, 1.395, 16.855], [7.612, 9.506, 15.594], [7.138, 2.723, 20.234], [6.824, 9.239, 17.275], [0.186, 0.699, 13.613], [10.359, 2.634, 14.606], [8.389, 9.096, 18.263], [5.236, 6.032, 18.689], [2.268, 6.039, 18.353], [9.999, 1.31, 16.436]]}, "structure_after_r2SCAN": {"cell_angstrom": [10.5, 10.5, 30.0], "elements": "O O O O O O O O O Si O O Si Si O Si Si Si O O O O O O O Si O O O O O Si O O O O O O O O O O Si Si Si O Si O O O Si O O O Si Si O O Si Si Si O Si O Si Si O O Si O Si Si O Hf O O Hf Hf Hf O O Hf Hf O O O O Hf O O O O Hf Hf Hf Hf Hf O O O O Hf Hf O O O Hf O Hf O O O Hf Hf O O Hf O O Hf O Hf O O O Hf Hf O O O O O O Hf O O O O O O O O O O Ce O O O Ce O O O O Nb O O Ce O O Ce O Ce Nb O Ce O O O O", "tags": "0110111011010100010100100010011100100001110011011111110100010000010011112111221212211112112211111122211222221222112122222212122111112212221211111111111111111111111111111", "positions_angstrom": [[2.528, 2.356, 8.028], [2.761, 1.455, 12.955], [0.963, 5.539, 11.071], [9.384, 2.866, 5.755], [1.077, 2.612, 10.423], [2.813, 3.83, 11.908], [7.47, 4.191, 11.978], [5.701, 1.542, 8.414], [4.239, 1.965, 10.661], [2.517, 8.632, 9.728], [9.777, 0.232, 6.025], [2.672, 8.065, 11.224], [1.121, 2.605, 8.802], [8.159, 8.477, 14.376], [4.651, 5.591, 5.486], [5.046, 5.304, 8.64], [5.757, 1.38, 6.801], [10.279, 9.514, 9.929], [10.267, 6.33, 7.841], [3.206, 8.184, 19.619], [6.161, 8.542, 8.143], [0.676, 4.146, 8.646], [2.341, 9.476, 13.489], [8.3, 8.687, 6.474], [2.06, 7.514, 8.626], [2.782, 2.344, 6.41], [5.027, 2.755, 12.996], [6.246, 7.569, 5.7], [6.214, 5.723, 7.608], [10.289, 7.988, 10.536], [1.38, 9.82, 9.66], [2.45, 8.015, 12.834], [2.756, 3.814, 5.722], [6.211, 10.37, 6.326], [6.955, 2.043, 10.465], [10.495, 1.789, 7.961], [9.468, 9.701, 8.48], [2.093, 6.323, 6.316], [4.251, 1.66, 6.188], [4.034, 9.104, 9.392], [0.096, 3.571, 12.474], [6.372, 8.237, 10.768], [6.706, 8.83, 6.646], [8.045, 3.649, 6.342], [0.635, 0.226, 16.502], [8.432, 1.607, 12.864], [3.29, 5.213, 6.304], [9.116, 6.508, 12.293], [9.683, 0.084, 11.04], [4.895, 6.593, 9.598], [3.719, 2.476, 12.133], [5.48, 4.012, 9.514], [8.748, 1.247, 19.141], [3.668, 7.285, 13.57], [1.117, 7.121, 7.355], [9.405, 0.271, 12.696], [1.428, 1.684, 5.761], [7.371, 4.934, 5.514], [9.78, 4.975, 8.607], [1.276, 3.978, 11.46], [6.162, 5.963, 6.003], [6.855, 2.518, 6.365], [9.676, 9.382, 6.909], [8.59, 4.231, 7.782], [10.389, 1.69, 6.329], [5.384, 8.188, 9.505], [3.717, 4.89, 7.834], [0.492, 8.458, 6.664], [2.796, 0.344, 14.152], [0.981, 7.334, 12.939], [5.542, 2.385, 9.779], [0.077, 6.813, 11.687], [3.674, 9.19, 24.332], [0.574, 7.611, 17.178], [7.798, 7.75, 20.144], [1.803, 3.564, 15.332], [1.925, 2.79, 23.901], [1.925, 8.039, 23.899], [8.86, 5.517, 16.08], [7.176, 6.75, 24.268], [7.076, 5.339, 20.631], [3.674, 5.375, 22.801], [5.425, 8.038, 23.9], [1.237, 3.578, 18.139], [5.451, 8.14, 16.3], [0.269, 5.733, 20.629], [0.043, 9.282, 16.245], [0.178, 0.125, 22.8], [2.382, 8.352, 16.798], [5.757, 5.45, 13.303], [0.172, 3.94, 24.325], [5.424, 9.505, 22.512], [8.949, 5.96, 19.886], [2.09, 6.568, 20.192], [5.131, 10.601, 19.696], [5.519, 4.581, 17.204], [5.846, 6.952, 20.236], [7.042, 10.539, 20.635], [0.176, 6.751, 24.268], [3.676, 1.5, 24.274], [1.925, 4.254, 22.51], [5.189, 6.785, 14.701], [3.947, 7.61, 17.679], [8.927, 9.509, 22.508], [1.927, 1.528, 22.32], [8.928, 6.78, 22.314], [8.925, 2.788, 23.894], [0.176, 9.192, 24.325], [9.993, 2.544, 18.19], [7.172, 3.939, 24.321], [5.422, 1.526, 22.314], [7.176, 1.499, 24.265], [8.802, 9.803, 19.974], [1.908, 9.891, 19.53], [5.425, 6.777, 22.316], [3.792, 5.751, 20.702], [5.423, 2.789, 23.895], [8.924, 4.257, 22.506], [8.93, 1.529, 22.312], [0.174, 5.374, 22.799], [1.927, 6.776, 22.316], [7.175, 0.122, 22.799], [9.163, 3.847, 19.55], [3.675, 3.942, 24.327], [4.249, 0.401, 14.865], [7.174, 5.374, 22.799], [3.675, 0.124, 22.805], [0.185, 10.314, 20.613], [6.758, 5.496, 15.827], [5.386, 1.998, 19.382], [3.631, 10.484, 18.202], [3.457, 10.582, 20.71], [1.928, 9.503, 22.508], [8.926, 8.041, 23.896], [0.594, 5.81, 16.175], [3.675, 6.749, 24.271], [0.175, 1.5, 24.271], [5.422, 4.255, 22.505], [6.832, 7.745, 13.734], [7.175, 9.19, 24.325], [8.981, 7.351, 15.188], [6.916, 3.868, 18.33], [1.898, 0.709, 15.525], [9.368, 3.694, 16.75], [8.738, 2.938, 10.999], [3.73, 3.592, 17.433], [1.023, 0.575, 18.067], [9.212, 6.383, 17.949], [7.086, 6.407, 11.795], [8.871, 9.33, 13.189], [8.751, 4.234, 14.41], [5.642, 8.673, 18.853], [6.142, 0.443, 17.493], [2.094, 4.587, 16.878], [9.068, 5.013, 10.042], [5.69, 2.921, 15.884], [6.686, 3.501, 14.006], [0.68, 8.193, 19.143], [4.013, 5.908, 16.178], [4.192, 1.476, 16.728], [7.591, 9.584, 15.431], [7.245, 2.783, 20.077], [6.839, 9.328, 17.137], [0.168, 0.782, 13.538], [10.397, 2.731, 14.564], [8.415, 9.222, 18.091], [5.273, 6.136, 18.522], [2.281, 6.156, 18.179], [9.99, 1.363, 16.317]]}, "run_times": ["melt and quench of 2 cells with the learned potential PET-MAD, 64 runs (169 atoms): 2,095 to 5,695 s each on 4 vCPUs (AMD EPYC, Intel Xeon).", "r²SCAN relaxation, 127 runs (169 atoms): 546 to 6,864 s each on 16 vCPUs (AMD EPYC, Intel Xeon).", "HSE06 single point, 4 runs (169 atoms): 672 to 1,962 s each on 16 vCPUs (AMD EPYC, Intel Xeon).", "r²SCAN relaxation, with no result as it passed its time limit: 21,604 s on 16 vCPUs (Intel Xeon)."]}